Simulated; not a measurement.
{"formula": "TlBiS2", "space_group": "R-3m", "property": "point defect", "of": {"defect": "interstitial Tl"}, "method": {"name": "HSE06 supercell at one k-point, with the atoms held where r²SCAN+rVV10 left them after a search in PBEsol, and corrected for its size", "program": "VASP 6.6.1, with our DFT code for the band gap and the permittivities, and pydefect 0.10.1 for the correction"}, "notes": ["Charges from +1 to −1 were calculated, in a supercell of 48 atoms whose images lie 11.3 Å apart. There, at one mean-value k-point, away from Γ, VASP relaxed six defect structures with PBEsol, and then, with r²SCAN+rVV10, the best at each charge that the defect held. A relaxation stops, often at its first step in the second functional, once it is predicted to gain under 4 meV more in the first or 8 meV in the second, and that gain is counted. One that runs out of steps may have up to 50 meV left. The size correction (after Kumagai and Oba) uses a static permittivity of 63 to 101 by axis.", "Only its likeliest places were calculated, so a lower one may have been missed. Only the nearest neighbours are listed, so longer bonds may be left out.", "A shallow level's depth isn't the hybrid's own, since the model takes its mass and permittivity from the study in r²SCAN.", "The remaining notes are on the crystal's structure and ground state.", "The ground state's two gaps alone don't show whether spin–orbit coupling has inverted the bands.", "Without spin–orbit coupling, the gap in r²SCAN+rVV10 of a compound of Pb, Bi or Po can be far wider than the real one, as it is in PbTe and Bi₂Te₃.", "With spin–orbit coupling a gap in r²SCAN+rVV10 is usually too narrow, unless the bands are inverted, so it needn't be nearer the real one than the gap without."], "caution": "Some of these results are doubtful; see the notes after them.", "structure": {"cell": {"a": 4.095, "c": 22.098}, "sites": [["Tl", "3a", 0, 0, 0], ["Bi", "3b", 0, 0, 0.5], ["S", "6c", 0, 0, 0.2376]], "relaxed_in": "r²SCAN+rVV10", "starting_structure": "a measured one from the Crystallography Open Database"}, "values": {"host_band_gap_eV": 0.83, "stable_charges": [1, 0], "transition_levels": [{"charges": "+1/0", "above_valence_band_eV": 0.83, "below_conduction_band_eV": 0.0, "kind": "shallow donor"}]}, "ground_state": {"method": "r²SCAN+rVV10", "program": "our DFT code", "energy_above_hull_meV_per_atom": 0, "magnetic_order": "none"}, "notes_on_the_results": {"notes": ["VASP then ran HSE06 on two of the defect's structures and on the perfect cell, with the atoms held. Those are the states that were stable in r²SCAN or might become so, and the hybrid hasn't tested any other charge. The valence-band top is the perfect cell's highest level, moved by r²SCAN's step from its k-point to the true top, and the gap of 0.8 eV is HSE06's by our DFT code. These values leave out spin–orbit coupling, which narrows the ground state's gap by 0.52 eV.", "As the Fermi level rises through the gap, the defect's charge goes from +1 to 0. (+1/0) is shallow: no deeper state of its electron was found, and a hydrogen-like model with a calculated band mass of 0.2 free-electron masses binds it by under 0.01 eV. No negative state was found to be stable in the gap.", "Counting from the valence-band top, the study from r²SCAN+rVV10's energies, in the same gap, has (+1/0) shallow, under 0.01 eV from the conduction-band bottom by a hydrogen-like model.", "At a charge of +1, it has 4 S at 2.91 to 2.97 Å, 3 Tl at 3.01 to 3.04 Å and 1 Bi at 3.33 Å.", "In HSE06 some of the charge is in a band at a charge of 0, so that state is left out.", "These further numbers aren't settled. A state at a charge of 0 isn't counted, since some of the charge is in a band. If it is counted, then by HSE06's own states, at +1 and 0, (+1/0) lies 0.49 eV inside the conduction band. The energy of so spread an electron depends on the cell. At its one k-point, the perfect crystal's lowest empty level lies 0.68 eV above the conduction-band bottom, and the electron gains up to 0.10 eV by exchange with itself."], "on_the_method": {"known_error": "This sort of defect wasn't checked systematically, but donors' levels deeper than 0.1 eV were 0.3 eV from measured ones on average, and anion vacancies' 0.5 eV."}}, "run_times": {"this_property": ["Our DFT code, r²SCAN single point, 2 runs (4 atoms): 3 s (100 k-points) and 3 s (392 k-points) on 4 vCPUs (AMD EPYC).", "Our DFT code, r²SCAN single point with band energies, 2 runs (4 atoms, 256 k-points): 3 s (bands at 14 k-points) and 5 s (bands at 150 k-points) on 4 vCPUs (AMD EPYC).", "Our DFT code, HSE06 single point with band energies (4 atoms, 196 k-points, bands at 1 k-point): 44 s on 16 vCPUs (Intel Xeon).", "Our DFT code, r²SCAN single point with band energies (4 atoms, 196 k-points, bands at 4 k-points): 7 s on 4 vCPUs (Intel Xeon).", "Our DFT code, r²SCAN DFPT Γ-point phonons, permittivity and Born charges with their ground state (4 atoms, 392 k-points, further k-points of its own for the field's response): 30 s on 16 vCPUs (Intel Xeon).", "Our DFT code, r²SCAN DFPT Γ-point phonons with their ground state (4 atoms, 1,728 k-points): 38 s on 16 vCPUs (Intel Xeon).", "pydefect, finite-size charge corrections, 7 runs: 2 to 3 s each on 4 vCPUs, summing to 18 s.", "Its runs, timed or not, include those on the perfect crystal, and the semilocal search for the defect's structures."]}}